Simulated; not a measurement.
{"formula": "La3Mg7Sn4", "space_group": "C2/m", "property": "Mössbauer parameters", "of": {"nucleus": "119Sn"}, "method": {"name": "r²SCAN", "program": "dft", "known_error": "In our tests its isomer shifts missed 27 measured ones by 0.12 mm/s on average, and its splittings were typically a quarter off, and too large for tin(II)."}, "notes": ["The parameters are for atoms at rest. Velocities are for the γ ray of 23.87 keV. The splitting has the sign of eQVzz, for the excited level's tabulated quadrupole moment Q of −132 mb (Stone, IAEA, INDC(NDS)-0833, 2021). A site's number counts its element's sites in the structure's order.", "The isomer shift is against CaSnO₃ or SnO₂, from the density at the nucleus by a straight line that is fitted to the measured shifts of 27 sites. How well it ranks similar crystals hasn't been tested.", "Spin–orbit coupling is left out, which can move the gradients at and beside Sn. In our tests it moved some heavy elements' by next to nothing, and Bi's in Bi₂Se₃ by over half."], "structure": {"cell": {"a": 17.538, "b": 4.681, "c": 10.891, "beta": 124.69}, "sites": [["La", "2a", 0, 0, 0], ["La", "4i", 0.3092, 0, 0.3056], ["Mg", "2c", 0, 0, 0.5], ["Mg", "4i", 0.1552, 0, 0.4317], ["Mg", "4i", 0.3201, 0, 0.9775], ["Mg", "4i", 0.4919, 0, 0.6899], ["Sn", "4i", 0.1191, 0, 0.8398], ["Sn", "4i", 0.3462, 0, 0.7357]], "relaxed_in": "r²SCAN", "starting_structure": "a calculated one from the Alexandria database"}, "values": {"sites": {"Sn1": {"isomer_shift_mm_per_s": 1.84, "quadrupole_splitting_mm_per_s": -0.81, "Vzz_1e21_V_per_m2": 9.01, "asymmetry": 0.73, "Vzz_axis": "at 59° to its shortest bond (to Mg)"}, "Sn2": {"isomer_shift_mm_per_s": 1.81, "quadrupole_splitting_mm_per_s": -0.81, "Vzz_1e21_V_per_m2": 9.69, "asymmetry": 0.23, "Vzz_axis": "at 56° to its shortest bond (to Mg)"}}, "mean_isomer_shift_mm_per_s": 1.82}, "ground_state": {"method": "r²SCAN", "program": "dft", "energy_above_hull_meV_per_atom": 12, "magnetic_order": "none"}, "notes_on_the_results": {"notes": ["By Löwdin's projections, Sn1's valence shell holds 1.59 s and 3.98 p electrons, of which the p orbital along the axis of Vzz holds 1.32 electrons, and the two across it 1.33 each on average; Sn2's valence shell holds 1.55 s and 3.88 p electrons, of which the p orbital along the axis of Vzz holds 1.27 electrons, and the two across it 1.30 each on average. These counts move charge from anions to cations, so they compare only between sites with like neighbours, and to about 0.03 electron. In our tests an imbalance of under 0.2 electron followed the gradient poorly. In a few test crystals an s electron was worth about +3.6 mm/s of shift, and a p electron −0.4."]}, "run_times": {"this_property": ["r²SCAN single point with electric field gradients, 2 runs (14 atoms): 19 s (288 k-points) and 30 s (576 k-points) on 16 vCPUs (AMD EPYC).", "r²SCAN single point (14 atoms, 288 k-points): 31 s on 16 vCPUs (AMD EPYC).", "Together these used 21 vCPU-minutes."]}}